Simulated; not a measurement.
{"formula": "K6InTe4Cl", "space_group": "P6_3mc", "property": "spontaneous polarisation and its reversal", "method": {"name": "r²SCAN+rVV10, by the Berry phase along a path from a relaxed non-polar structure, at 0 K", "program": "The DFT code, with our own scripts for that structure, the path, the branch and the barrier", "known_error": "In our tests on 22 ferroelectric phases, the polarisation at 0 K was typically 28% from the one measured at finite temperature and usually too high, by half or more in all five with barriers under 5 meV per atom. At worst it was 6.6 times the measured one in SrBi₂Ta₂O₉ and 3.5 times in Sn₂P₂S₆, or 1.9 and 2.3 times other published values, which we took up only after seeing those misses. No measurement tests the barrier or the field."}, "notes": ["The polarisation is the change from the reference, a non-polar structure halfway to the reversed crystal, on the one branch that the Berry phase follows over 7 points of a path from there to the crystal, which are interpolated and not relaxed. It is the charge that this route carries, and one that moves other atoms, or turns whole molecules, can give another size or the opposite sign.", "The reference was relaxed with its symmetry held, and is given with its own axes, origin and order of sites.", "The shifts of the crystal's sites run from the reference to the crystal, and are measured from the mean of the Cl atoms.", "The reference is the top of the path. Another route could be easier.", "Of four far references that were found, DFT was given only the two that a learned potential, PET-OMat, chose after relaxing each itself. No value here is the potential's.", "References were sought only in the crystal's primitive cell. An antipolar order that needs a larger cell wasn't tried, and could lie far lower, even below the crystal.", "The values leave out spin–orbit coupling.", "The remaining notes are on the crystal's structure and ground state.", "The gap in r²SCAN+rVV10 is typically 20 to 30% too narrow, by our tests.", "With spin–orbit coupling a gap in r²SCAN+rVV10 is usually too narrow, so it needn't be nearer the real one than the gap without."], "caution": "Some of these results are doubtful; see the notes after them.", "structure": {"cell": {"a": 11.31, "c": 7.908}, "sites": [["K", "6c", 0.1244, 0.8756, 0], ["K", "6c", 0.4805, 0.5195, 0.2989], ["In", "2b", "1/3", "2/3", 0.6824], ["Te", "2b", "1/3", "2/3", 0.0361], ["Te", "6c", 0.1979, 0.8021, 0.5752], ["Cl", "2a", 0, 0, 0.2571]], "relaxed_in": "r²SCAN+rVV10", "starting_structure": "a measured one from the Crystallography Open Database"}, "values": {"spontaneous_polarisation_μC_per_cm2": 5.4, "switching_barrier_upper_bound_meV_per_atom": 56.9, "polar_well_depth_upper_bound_meV_per_atom": 56.9, "ideal_switching_field_upper_bound_MV_per_cm": null, "its_components_along_the_axes_μC_per_cm2": {"c": 5.4}, "quanta_between_branches_μC_per_cm2": {"c": 14.5}, "shifts_along_the_polarisation_Å": {"K1": -0.06, "K2": 0.33, "In": 1.39, "Te1": 0.23, "Te2": 0.54, "Cl": 0.0}, "reference_band_gap_eV": 1.57, "reference_energy_above_the_crystal_meV_per_atom": 56.9, "reference_structure": {"space_group": "P6_3/mmc", "cell": {"a": 11.438, "c": 7.321}, "sites": [["K", "6g", 0.5, 0, 0], ["K", "6h", 0.8707, 0.7414, 0.25], ["In", "2c", "1/3", "2/3", 0.25], ["Te", "2d", "1/3", "2/3", 0.75], ["Te", "6h", 0.195, 0.39, 0.25], ["Cl", "2a", 0, 0, 0]]}}, "ground_state": {"method": "r²SCAN+rVV10", "program": "dft", "energy_above_hull_meV_per_atom": 0, "magnetic_order": "none"}, "notes_on_the_results": {"notes": ["No switching field is given, since the polarisation, as interpolated over 4 even steps, grows only slowly along part of the path, or falls there.", "The path has a gap at every point that was calculated.", "The search went on to far references, which take a large shear, or a shift of over 1.2 Å for some atom or 0.56 Å as a root mean square. Their paths' values are printed only for comparison, since a real crystal may well not switch by so long a route.", "A far one, in space group P6_322, lies 283 meV per atom above the crystal. Its unrelaxed path's barrier is 283 meV per atom, and it carries 41.5 μC/cm².", "A far one, in space group C2/c, lies 101 meV per atom above the crystal. Its unrelaxed path's barrier is 487 meV per atom, and it carries 23.6 μC/cm².", "The remaining notes are on the crystal's structure and ground state.", "The ground state's band edges weren't searched for again with spin–orbit coupling, so its gap with that may be too wide."]}, "run_times": {"this_property": ["r²SCAN+rVV10 relaxation, 8 runs (24 atoms): from 11 s (12 k-points, 7 steps) to 44 s (12 k-points, 16 steps) on 16 vCPUs (AMD EPYC), summing to 2.7 min.", "r²SCAN+rVV10 single point (24 atoms, 80 k-points): 16 s on 16 vCPUs (AMD EPYC).", "r²SCAN+rVV10 single point with band energies, 5 runs (24 atoms): from 18 s (36 k-points, bands at 3 k-points) to 47 s (36 k-points, bands at 44 k-points) on 16 vCPUs (AMD EPYC), summing to 2.1 min.", "r²SCAN+rVV10 single point with band energies (24 atoms, 16 k-points, bands at 3 k-points): 27 s on 4 vCPUs (AMD EPYC).", "r²SCAN+rVV10 single point with Berry-phase polarisation, 7 runs (24 atoms, 36 k-points): 40 to 50 s each on 4 vCPUs (AMD EPYC), summing to 5.5 min.", "r²SCAN+rVV10 single point with Berry-phase polarisation, 20 runs (24 atoms, 36 k-points): 10 to 28 s each on 16 vCPUs (AMD EPYC), summing to 7.0 min.", "The learned potential PET-OMat, screening of polarisation-switching paths (24 atoms, 4 paths): 25 s on 4 vCPUs (Intel Xeon).", "Together these used 3.6 vCPU-hours."]}}